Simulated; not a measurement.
{"formula": "Cs2SnS14", "space_group": "P2_1/c", "property": "effective masses", "method": {"name": "r²SCAN+rVV10 without spin–orbit coupling or phonons, as the bare bands' conductivity masses, averaged over each edge's carriers at 300 K", "program": "The DFT code and BoltzTraP2 26.3.1", "known_error": "We have no test on bands as narrow as its holes', whose masses depend strongly on the functional, and whose real carriers often hop as small polarons, while in our tests the electrons' masses of 12 semiconductors were 8% off HSE06's."}, "notes": ["A carrier's mass is the harmonic mean over directions.", "The distance to the next band is the least at one k-point, among the states within 0.1 eV of the edge.", "The remaining notes are on the crystal's structure and ground state.", "The gap in r²SCAN+rVV10 is typically 20 to 30% too narrow, by our tests."], "values": {"electron_mass_mₑ": 1.8, "electron_masses_by_direction_mₑ": {"at 5° from a": 1.1, "along b": 2.5, "at 5° from the normal to the ab plane": 3.2}, "electron_density_of_states_mass_mₑ": 2.0, "effective_density_of_conduction_states_at_300_K_per_cm3": 6.9e+19, "conduction_bottom_at": "Γ", "distance_to_the_next_conduction_band_eV": 0.0, "hole_mass_mₑ": 9.1, "hole_masses_by_direction_mₑ": {"at 6° from c": 4.1, "along b": 16, "at 6° from the normal to the bc plane": 39}, "hole_density_of_states_mass_mₑ": 8.9, "effective_density_of_valence_states_at_300_K_per_cm3": 6.7e+20, "valence_top_at": "Γ", "distance_to_the_next_valence_band_eV": 0.0}, "structure": {"cell": {"a": 6.951, "b": 18.612, "c": 15.176, "beta": 107.34}, "sites": [["Cs", "4e", 0.0581, 0.1995, 0.4771], ["Cs", "4e", 0.2942, 0.5477, 0.6657], ["Sn", "4e", 0.3713, 0.675, 0.3294], ["S", "4e", 0.0042, 0.2189, 0.2273], ["S", "4e", 0.0107, 0.6713, 0.7609], ["S", "4e", 0.0363, 0.5242, 0.1936], ["S", "4e", 0.2061, 0.5492, 0.3242], ["S", "4e", 0.2131, 0.0384, 0.6357], ["S", "4e", 0.2593, 0.6425, 0.8693], ["S", "4e", 0.2562, 0.135, 0.0984], ["S", "4e", 0.2707, 0.0867, 0.9783], ["S", "4e", 0.3136, 0.6725, 0.4915], ["S", "4e", 0.3132, 0.5301, 0.0517], ["S", "4e", 0.3987, 0.1667, 0.9191], ["S", "4e", 0.4379, 0.6826, 0.1704], ["S", "4e", 0.4504, 0.0893, 0.3645], ["S", "4e", 0.4897, 0.6926, 0.8354]], "relaxed_in": "r²SCAN+rVV10", "starting_structure": "a calculated one from the Materials Project"}, "ground_state": {"method": "r²SCAN+rVV10", "program": "dft", "energy_above_hull_meV_per_atom": 0, "magnetic_order": "none"}, "run_times": {"this_property": ["r²SCAN+rVV10 single point with band energies, 7 runs (68 atoms, 6 k-points): from 18 s (bands at 1 k-point) to 14 min (bands at 320 k-points) on 16 vCPUs (Intel Xeon), summing to 29 min.", "BoltzTraP2, band interpolation and Boltzmann transport (68 atoms, 19 bands, 286 irreducible k-points): 11 s on 4 vCPUs (Intel Xeon).", "Together these used 7.8 vCPU-hours."]}}